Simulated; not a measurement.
{"formula": "Cs2InVI6", "space_group": "C2/m", "property": "magnetic ground state among collinear orders", "method": {"name": "r²SCAN+U+rVV10 (U = 1 eV on V)", "program": "dft", "known_error": "On oxides and halides with a U in our tests, it told rightly whether a magnet has a net moment or is an antiferromagnet in 158 of 184, missed measured ordered moments by 0.3 μB on average, and gave an order to 10 of 11 that really have none. Its competing phases and elements may have used any of our builds. Put on one zero, their energies agreed within 0.13 meV per atom in nine of ten, but about one magnetic run in fifty ended in another state."}, "notes": ["The moments are spins alone, and a site's is that within a sphere whose radius is about 0.4 of its atom's shortest bond.", "The values with spin–orbit coupling rest on a further run, with no atom moved and the spins started along c. All the others leave it out.", "In our tests on five chlorides and bromides, the gap in r²SCAN with a U was up to 1.5 eV too narrow.", "With a U, an order of the d orbitals can distort a crystal far more than it really does."], "caution": "Some of these results are doubtful; see the notes after them.", "values": {"magnetic_order": "antiferromagnetic", "kind_of_order_is_decided_in_this_method": true, "net_moment_μB_per_formula_unit": 0.0, "site_moments_μB": {"V": [2.13, -2.13]}, "with_spin_orbit": {"sizes_of_spin_moments_μB": {"V": 2.14}}, "without_it_on_the_same_k_points": {"sizes_of_spin_moments_μB": {"V": 2.12}}, "list_of_orders": [{"order": "the ground state's order (spins opposed in half of the V–V pairs at 8.45 Å)", "energy_meV_per_magnetic_atom": -18.1}, {"order": "spins opposed in 2/3 of the V–V pairs at 8.45 Å", "energy_meV_per_magnetic_atom": -9.6}, {"order": "parallel spins", "energy_meV_per_magnetic_atom": 0}, {"order": "no moments", "energy_meV_per_magnetic_atom": 1829}]}, "structure": {"cell": {"a": 14.558, "b": 8.386, "c": 8.544, "beta": 125.51}, "sites": [["Cs", "4i", 0.2512, 0, 0.7501], ["In", "2a", 0, 0, 0], ["V", "2d", 0, 0.5, 0.5], ["I", "4i", 0.2671, 0, 0.2242], ["I", "8j", 0.0213, 0.2638, 0.2912]], "relaxed_in": "r²SCAN+U+rVV10 (U = 1 eV on V)", "starting_structure": "a calculated one from the Open Quantum Materials Database"}, "ground_state": {"method": "r²SCAN+U+rVV10", "program": "dft", "energy_above_hull_meV_per_atom": 107}, "notes_on_the_results": {"notes": ["By their coarse meshes of k-points, the list's energies can be several meV off.", "The crystal's relaxation began in space group Fm-3m with 10 atoms in the primitive cell, and didn't keep that symmetry.", "Spins are parallel out to 8.40 Å, and opposed in all of the V–V pairs at 8.45 Å and in all at 8.54 Å. The spins form alternating (001) layers, 7.0 Å apart. In the usual cubic axes of the undistorted crystal, they are (111) layers. With its spins parallel, the net moment is 2.00 μB per formula unit, which counts the spin outside the spheres too.", "This is the lowest state found from four collinear starts. The list's distances and energies, per V, are from rougher runs with fewer k-points, on the structure to which parallel spins first relaxed. With the two compared states relaxed and with the full k-points, this state lies 17.7 meV per V below parallel spins.", "Parallel spins gain 10.8 meV per V by a distortion that changes the crystal's symmetry, to which an opposed order led, and the comparison allows for that.", "The electrons with a U may settle in several states, and this is the lowest that a search found in this cell. The orbitals with a U have less symmetry than the starting structure, and the atoms were free to follow. A run that starts from free atoms' orbitals, with high parallel spins, ends instead in a metal. That lies 30 meV per atom above the lowest state that a search of the orbitals finds, with both on a starting guess that a learned potential had relaxed and DFT hadn't.", "The ground state's band edges weren't searched for again with spin–orbit coupling, so its gap with that may be too wide."]}}